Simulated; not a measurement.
{"formula": "FeNiPt2", "space_group": "P4/mmm", "property": "optical response and colour of a metal", "method": {"name": "r²SCAN", "program": "dft", "known_error": "In our tests on 21 metals, its reflectance near 633 nm missed the measured one by 4 percentage points in the median, but by 19 to 28 in copper, TiN and AuAl₂, and in an earlier test by 38 in VN."}, "notes": ["The spectrum is that of independent particles, without local fields or spin–orbit coupling. The free electrons' damping isn't calculated, but taken as 0.1 eV. The transitions between bands are smeared by 0.1 eV, and their lifetimes, which would smooth peaks and dips, are left out.", "A reflectance is a flat surface's at normal incidence, and the colour is that of its mirror reflection in daylight. They and ε are means over polarisations. The film is free-standing and has that mean ε, and the sunlight is AM1.5G. The sphere is far smaller than the wavelength, and a value for a range is a mean over photon energy.", "These are the figures of the magnetic order that is given, and can change much with that order. The plasma energy and colour can be far off if the moments are false.", "The lowest plasmon is taken as the first energy at which ε₁ rises through zero with an ε₂ under 2, or under 5 if that zero is sharp. The strongest peak of energy loss can lie far higher. Over 8 eV ε₁ often grazes zero, so the plasmon can be many eV wide, and another zero could have counted. Its energy hasn't been tested against measurement.", "The remaining notes are on the crystal's structure and ground state.", "r²SCAN can give a metal moments that are too large, or that the real one lacks, and can choose the wrong order."], "values": {"unscreened_plasma_energy_of_free_electrons_eV": 6.22, "polarisation_of_plasmon_and_onset": "none, as they are those of the mean ε", "lowest_plasmon_eV": 23.56, "interband_onset_eV": null, "reflectance_percent": {"450 nm": 65, "550 nm": 65, "633 nm": 64, "650 nm": 64}, "permittivity_at_633_nm": {"ε1": -3.9, "ε2": 33}, "interband_ε2": {"0.5 eV": 16, "0.75 eV": 29, "1 eV": 27, "1.25 eV": 38, "1.5 eV": 37, "2 eV": 32, "3 eV": 17, "5 eV": 6.3}, "plasmonic_quality_−ε1/ε2_at_633_nm": 0.12, "colour_CIELAB": {"L*": 84, "a*": -1, "b*": -1, "C*": 1}, "sunlight_absorbed_by_an_opaque_piece_percent": 34, "daylight_through_a_10_nm_film_percent": 13, "width_of_hyperbolic_range_eV": 0.0, "absorption_of_a_small_sphere_in_water_um2_per_um3": {"400 to 700 nm": 10, "700 to 1350 nm": 3.8}, "mean_interband_ε2_from_800_to_2500_nm": 31}, "structure": {"cell": {"a": 3.855, "c": 3.641}, "sites": [["Fe", "1a", 0, 0, 0], ["Ni", "1c", 0.5, 0.5, 0], ["Pt", "2e", 0, 0.5, 0.5]], "relaxed_in": "r²SCAN", "starting_structure": "a calculated one from the Materials Project"}, "ground_state": {"method": "r²SCAN", "program": "dft", "energy_above_hull_meV_per_atom": 0, "magnetic_order": "ferromagnetic"}, "notes_on_the_results": {"notes": ["The mean ε₁ first rises through zero at 1.04 eV, but with an ε₂ of 32 that is too damped to count as a plasmon. The lowest zero that is sharp, or has little loss, is the plasmon at 23.56 eV.", "Up to 8 eV, the mean ε₂ of the transitions between bands has a local peak of 40 at 1.4 eV. It is already over 1 at 0.3 eV, the lowest energy that is looked at, so no onset is given. A clear window, in which it stays under 1 just above the plasmon, is looked for only where the plasmon lies under 5 eV.", "The absorption of a small sphere of it in water has no strong, clear peak between 0.5 and 5 eV, but rises to 84 μm² per μm³ by 5 eV. The sphere's plasmon needs ε₁ near −3.5 and a small ε₂.", "From 6.77 eV to 7.40 eV, ε₁ is negative for one polarisation and positive for another, and that is the widest of several such stretches. But to count as hyperbolic it has to be larger in size than ε₂ in both, and no such range is 0.05 eV wide. Within that stretch it comes nearest at 7.00 eV, where ε is −0.35 + 3.9i across c and 0.33 + 3.8i along c."]}, "run_times": {"this_property": ["r²SCAN single point with independent-particle optics (4 atoms, 3,744 k-points, 38 empty bands, spin-polarised): 16 min on 4 vCPUs (AMD EPYC)."]}}